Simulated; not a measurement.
{"fragment": "RuO(CH2CHCHCH2)", "formula": "RuC4H6O", "face": "Ru(10-15)", "about": "Part of a network of reactions for the thermal atomic layer deposition of Ru on itself. The slab was cut from the crystal at rev-vdW-DF2's lattice (a = 2.711, c = 4.276 Å), and is 7.2 Å thick, with its lowest 50% of atoms held. It has narrow (0001) terraces, between steps of both close-packed sorts. In rev-vdW-DF2's tests of this slab with Cl, CO and an adatom, a finer k-mesh than the energies' moved an energy of adsorption by up to 0.01 eV (0.6%), a wider cell (where the site was the same) by 0.01 eV (0.6%), and more held layers by 0.13 eV (7.0%), where the percentages are of those energies' mean size.", "method": "Plane-wave PAW DFT. rev-vdW-DF2 made the structures and vibrations, from starts that learned potentials proposed, and r²SCAN+rVV10, optB88-vdW and RPBE are single points on those structures. optB88-vdW is close kin to rev-vdW-DF2, so their agreement shows little, and RPBE has no dispersion, so it binds large fragments too weakly. A star marks what is adsorbed. Each fragment is alone in its cell on a clean face, where a film that grows is crowded and rough. Energies are electronic, with no zero-point energy unless they say so. The slab is Ru80, with its lowest 40 atoms held, in a cell of 1.35 nm² by 22.5 Å, with a dipole correction. Its k-mesh is 2×2 shifted for structures and 3×3 for energies, which are extrapolated from a Gaussian smearing of 0.2 eV. Each energy had a search for lower electronic states. rev-vdW-DF2's also tested for a magnet, and the other methods have spin only where it found one. Free molecules and solids were relaxed in rev-vdW-DF2 too, in cells and meshes of their own, and each method has one cutoff for them and the slab. Atoms count as bonded within 1.22 times the sum of their covalent radii plus 0.1 Å, and hollows of different stacking aren't told apart. Wavenumbers are with the slab held still, so by the reduced mass the stretch of a bond to one of its atoms is too low, by up to about half where that atom is much the lighter.", "search": "The learned potential PET-MAD relaxed 112 starts, which were made by docking it at random sites. It then tried 96 changes to the lowest. Another learned potential relaxed 144 more starts. DFT relaxed 7 of the proposed structures.", "known_errors": ["Against 9 binding energies of H, O and small molecules on Ru, Rh and Ir, derived from measurements, the mean absolute error was 0.33 eV (29% of the mean size) in rev-vdW-DF2, 0.49 (43%) in r²SCAN+rVV10, 0.33 (29%) in optB88-vdW and 0.29 (25%) in RPBE. In rev-vdW-DF2, all of them were too strong. RPBE's error is mostly that of NH₃ and two alkanes, which it binds too weakly or not at all. In rev-vdW-DF2, 7 differences between them of over 0.2 eV (0.61 on average) were 25% off, and 100% had the right sign. So rev-vdW-DF2 missed our pass mark (0.2 eV and 25%, with differences under 50% off and 85% right in sign). Trends between faces are barely tested. No measured case had a halogen, a precursor or a large ligand, or was on Mo or a compound.", "In all 26 whole reactions that were checked against tabulated enthalpies (of metal halides, carbonyls and RuO₄), all four methods put the way from the gaseous precursor to the film too far uphill, by a mean 1.6 to 1.9 eV a molecule (47% to 57% of the mean size). Their spread doesn't show this error, and how it's shared among the steps is unknown.", "A random 75 early fragments were searched again, about three times as hard and from another seed. In rev-vdW-DF2 that found a state over 0.1 eV lower (3% of a mean formation energy) in 6 of them, by at most 0.8 eV. The larger ones among them had had about 50 to 65 starts on PET-MAD, where later ones have 112."], "first_starts_that_became_something_else_on_PET-MAD": {"Ru(CH2CHCHCH2)* + O*": 3, "RuO(CH2CHCHCH)* + H*": 1}, "formation_energy_eV": {"reaction": "Ru(solid) + 4 CH4(g) + H2O(g) → RuO(CH2CHCHCH2)* + 6 H2(g)", "rev-vdW-DF2": 1.89, "r²SCAN+rVV10": 2.0, "optB88-vdW": 1.86, "RPBE": 3.65, "range": "1.79 eV, 76% of their mean size (0.14 eV without RPBE)", "signs": "agree"}, "in_rev-vdW-DF2": {"bonded": "Ru to 5 Ru; C to 2 Ru (×2); C to 1 Ru (×2); O to 1 Ru", "bonds_to_the_slab_Å": {"Ru1–Ru(s)": [2.46, 2.47, 2.6, 2.6, 2.66], "C2–Ru(s)": [2.26, 2.46], "C5–Ru(s)": [2.11], "C7–Ru(s)": [2.44, 2.48], "C9–Ru(s)": [2.19], "O12–Ru(s)": [2.02]}, "own_bonds_Å": {"C2–C5": 1.45, "C5–C7": 1.44, "C7–C9": 1.45, "Ru1–O12": 1.86}, "bader_charge_e": -0.79, "bader_charges_e": {"Ru1": 0.42, "C2": -0.22, "C5": -0.11, "C7": -0.11, "C9": -0.19, "O12": -0.82}, "work_function_eV": {"clean": 4.87, "with_it": 4.53}, "d_band_centre_of_the_bonded_atoms_when_clean_eV": -1.41, "largest_move_of_a_slab_atom_Å": 0.16, "wavenumbers_cm-1": "71 106 109 113 160 172 194 272 300 329 332 413 471 499 628 668 693 807 859 878 896 950 1002 1120 1156 1193 1274 1378 1390 1426 2889 2893 3026 3049 3054 3070", "poses_and_their_eV_above_it_on_the_structures_mesh": [["Ru to 5 Ru; C to 2 Ru (×2); C to 1 Ru (×2); O to 1 Ru", 0.0], ["Ru to 5 Ru; C to 1 Ru (×3); O to 2 Ru", 0.07], ["Ru to 5 Ru; C to 2 Ru; H to 1 Ru; C to 1 Ru (×2); O to 2 Ru", 0.11], ["Ru to 5 Ru; C to 2 Ru; C to 1 Ru; O to 2 Ru", 0.12], ["Ru to 5 Ru; C to 2 Ru; H to 1 Ru; C to 1 Ru; O to 1 Ru", 0.29], ["Ru to 5 Ru; C to 1 Ru (×2); C to 2 Ru; O to 2 Ru", 0.38]], "structure_Å": "Ru1 0.00 0.00 0.50; C2 1.48 5.42 1.83; H3 2.43 5.64 2.33; H4 0.70 6.18 2.00; C5 1.00 4.05 1.84; H6 -0.08 3.86 1.83; C7 1.90 2.93 1.98; H8 2.92 3.14 2.29; C9 1.47 1.55 2.09; H10 0.41 1.41 2.37; H11 2.14 0.89 2.64; O12 -1.68 -0.14 1.29; Ru(s) 0.13 -1.46 -1.49; Ru(s) -0.16 1.41 -1.51; Ru(s) -2.33 -0.28 -0.62; Ru(s) 2.31 -1.16 -0.12; Ru(s) 2.01 1.56 -0.04; Ru(s) 1.51 6.97 -0.09; Ru(s) 1.81 4.27 -0.10"}, "run_times": ["a search for a fragment's poses with the learned potential PET-MAD (92 atoms): 924 s on 16 vCPUs (AMD EPYC).", "relaxations with a learned potential, and not DFT (92 atoms): 22 s on one shared H100.", "rev-vdW-DF2 relaxation of a slab, 8 runs (80 to 92 atoms): 45 to 526 s each on 16 vCPUs (AMD EPYC, Intel Xeon).", "rev-vdW-DF2 single point on a slab, with a search for lower electronic states, 4 runs (80 to 92 atoms): 29 to 445 s each on 16 vCPUs (AMD EPYC).", "r²SCAN+rVV10 single point on a slab, with a search for lower electronic states, 2 runs (80 to 92 atoms): 156 to 357 s each on 16 vCPUs (AMD EPYC, Intel Xeon).", "optB88-vdW single point on a slab, with a search for lower electronic states, 2 runs (80 to 92 atoms): 54 to 165 s each on 16 vCPUs (AMD EPYC, Intel Xeon).", "RPBE single point on a slab, with a search for lower electronic states, 2 runs (80 to 92 atoms): 37 to 50 s each on 16 vCPUs (AMD EPYC).", "rev-vdW-DF2 force constants of an adsorbate by finite differences in the DFT code, 2 runs (92 atoms): 735 to 906 s each on 16 vCPUs (AMD EPYC)."]}